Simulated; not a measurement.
{"formula": "Y4TeSe5", "space_group": "C2/m", "property": "Bader charges", "method": {"name": "r²SCAN+rVV10, with Bader's analysis of the density", "program": "our DFT code", "known_error": "In our tests on over 100 crystals, our DFT code's and VASP's mean charges of an element differed by 0.01 e in the median, and by about 0.3 e at most, in perchlorates, where our DFT code's match a calculation with all the electrons."}, "notes": ["Sites are numbered by element in the order of the structure's list, and are given only where an element's atoms differ by 0.05 e or more.", "A Bader charge is not an oxidation state: in a salt it's usually smaller, and in an alloy it also counts how the atoms share the space.", "Our own script averages the atoms' charges, and gives any maximum of the density on a bond between two like atoms of a non-metal or metalloid to those atoms.", "The values leave out spin–orbit coupling."], "caution": "The crystal's structure or ground state is in some doubt; see the notes after the results.", "structure": {"cell": {"a": 17.899, "b": 4.146, "c": 8.46, "beta": 107.97}, "sites": [["Y", "4i", 0.1863, 0, 0.1313], ["Y", "4i", 0.4922, 0, 0.7244], ["Te", "2a", 0, 0, 0], ["Se", "2c", 0, 0, 0.5], ["Se", "4i", 0.3324, 0, 0.66], ["Se", "4i", 0.341, 0, 0.1259]], "relaxed_in": "r²SCAN+rVV10", "starting_structure": "a calculated one from the Alexandria database"}, "values": {"mean_charges_e": {"Y": 1.95, "Te": -1.31, "Se": -1.29}, "charges_of_unlike_sites_e": {"Se1": -1.31, "Se2": -1.25, "Se3": -1.33}, "mean_basin_volumes_Å3": {"Y": 15.7, "Te": 38.3, "Se": 39.3}}, "ground_state": {"method": "r²SCAN+rVV10", "program": "our DFT code", "energy_above_hull_meV_per_atom": 97, "magnetic_order": "none"}, "notes_on_the_results": {"notes": ["The remaining notes are on the crystal's structure and ground state.", "In r²SCAN+rVV10, a gap as narrow as this crystal's is often half the real one, or less."]}, "run_times": {"this_property": ["Our DFT code, r²SCAN+rVV10 single point with Bader charges (10 atoms, 160 k-points): 13 s on 16 vCPUs (AMD EPYC)."]}}